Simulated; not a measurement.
{"formula": "TiNiP", "space_group": "Pnma", "property": "pair of antisites", "of": {"defect": "Ni and Ti on each other's sites", "charge": 0}, "method": {"name": "r²SCAN supercell, relaxed in a fixed cell", "program": "dft", "known_error": "It wasn't checked against measurement; in our tests larger cells changed it by up to 0.52 eV, and may change it by more where the two atoms aren't neighbours or leave their sites."}, "notes": ["Two nearby atoms of unlike elements, from among Ni and Ti, were exchanged in a supercell of 72 atoms that repeats every 9.8 Å, and all atoms were relaxed in the fixed cell."], "caution": "The crystal's structure or ground state is in some doubt; see the notes after the results.", "structure": {"cell": {"a": 6.039, "b": 3.555, "c": 6.88}, "sites": [["Ti", "4c", 0.025, 0.25, 0.1756], ["Ni", "4c", 0.1474, 0.25, 0.5641], ["P", "4c", 0.2701, 0.25, 0.878]], "relaxed_in": "r²SCAN", "starting_structure": "a calculated one from the Materials Project"}, "values": {"energy_to_exchange_two_nearby_atoms_eV": 2.29}, "ground_state": {"method": "r²SCAN", "program": "dft", "energy_above_hull_meV_per_atom": 0, "magnetic_order": "none"}, "notes_on_the_results": {"notes": ["The cheapest pair is Ni–Ti (2.81 Å), whose exchange takes 2.29 eV.", "The mean distance to the atoms that were nearest to each site goes from 2.27 to 2.36 Å with Ti on Ni's site (4 P) and from 2.67 to 2.66 Å with Ni on Ti's site (1 Ti, 5 Ni and 5 P, which end at 2.30 to 2.91 Å). Those atoms are each site's nearest before the swap, and needn't be so afterwards.", "A learned potential (PET-OMat) gave DFT its first guesses, and found no other low minimum by pushing the atoms around this pair, leaving aside any in which it goes back. Also relaxed: Ni–Ti (2.73 Å), 0.15 eV higher; Ni–Ti (2.77 Å), 0.35 eV higher. That comparison is only on the relaxation's coarser k-points.", "The remaining notes are on the crystal's structure and ground state.", "Learned potentials relaxed some other structures of this formula and put them higher, and DFT didn't calculate them, so one may still be lower."]}, "run_times": {"this_property": ["The learned potential PET-OMat, relaxations of a supercell with an antisite pair (72 atoms, 3 defect positions): 37 s on 16 vCPUs (AMD EPYC).", "r²SCAN relaxation in a fixed cell, 4 runs (72 atoms, 18 k-points): from 53 s to 82 s (both of those: 5 steps) on 16 vCPUs (AMD EPYC), summing to 4.5 min.", "r²SCAN single point, 8 runs: from 39 s (12 atoms, 1,080 k-points) to 5.0 min (72 atoms, 180 k-points) on 16 vCPUs (AMD EPYC), summing to 19 min.", "r²SCAN single point (12 atoms, 108 k-points): 26 s on 4 vCPUs (Intel Xeon).", "Together these used 6.4 vCPU-hours.", "Its runs, timed or not, include those on the perfect crystal."]}}